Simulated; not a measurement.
{"series": "Metals through graphene with a four-atom hole (one C and its three neighbours)", "what_changes": "the metal", "about": "These values are gathered from the members' own records, and the series may have further members that aren't given here. A pair of members is compared in the methods that have both. The methods disagree on it if two put it in opposite orders, each by more than any stated margin, and it's otherwise too close to tell if one is within that margin. Signs are counted likewise. A percentage is null where the mean size is within the margin. Agreement between methods doesn't show that they're right.", "quantities": [{"quantity": "the barrier for one neutral atom to pass through, from where it lands on the upper face (0 where it falls into the opening; a low one can hide a deep trap, as it leaves out the energy to get away), in eV", "methods_and_checks": ["Plane-wave PAW DFT in our DFT code, on a neutral, free-standing sheet. r²SCAN+rVV10 (in TaS₂ and NbS₂, rev-vdW-DF2) relaxed the minima and paths, which the learned potential PET-MAD-S 1.6 proposed, and the other functionals are single points at its structures. The barriers are unchecked, as we found no measured one for a metal's passage through a known opening. Against related measurements, mostly on supported sheets or bulk crystals, r²SCAN+rVV10 missed two of our marks. Taking a top under the free atom's energy plus 0.3 eV as passable, it gave 4 of 5 reported outcomes (3 of them inferred with DFT's help), but not the only one that was blocked, Au at bilayer silica. For K on graphene it gave a binding 46% (0.46 eV) stronger, and a height just over 7% lower, than those on graphite, against marks of 25% and 7%. It met our marks on 6 bond lengths in graphene's holes (1.2% off on average; 4 are EXAFS fits of N-doped carbon powders) and on adatoms' sites and magnetism (5 of 6 right, but not Co's site). The search can miss a lower path or minimum. A second one, with other random starts and twice the effort, moved 5 of 58 random cases' barriers by over 0.1 eV: one down by 0.4 eV (53%), and four up by 8 to 14%. Another learned potential led DFT to a barrier over 0.1 eV lower in 2 of 27 (by 4 to 5%), and to such a deeper minimum in 1 of 28 (by 7% of its binding). Cells about twice as large moved 10 barriers by 0.05 eV on average (1.5% of their mean, but 45% of the smallest), and their binding energies by up to 7%, though the cases that depend most on the k-mesh weren't among them. In 4 cases VASP, on the same structures, differed by up to 0.02 eV in the barrier (at most 8%) and up to 0.13 eV in the binding energy (29% of that one)."], "members": [{"member": "Li", "note": "In r²SCAN+rVV10 the opening holds the atom 1.5 eV more tightly than the perfect sheet does, so getting away costs more than passing.", "r²SCAN+rVV10": 0.09, "HSE06+rVV10": 0.1, "rev-vdW-DF2": 0.11, "RPBE": 0.13}, {"member": "Na", "note": "In r²SCAN+rVV10 the opening holds the atom 1.7 eV more tightly than the perfect sheet does, so getting away costs more than passing.", "r²SCAN+rVV10": 0.73, "HSE06+rVV10": 0.8, "rev-vdW-DF2": 0.85, "RPBE": 1.04}, {"member": "Mg", "note": "In r²SCAN+rVV10 the opening holds the atom 1.4 eV more tightly than the perfect sheet does, so getting away costs more than passing.", "r²SCAN+rVV10": 0.0, "HSE06+rVV10": 0.01, "rev-vdW-DF2": 0.02, "RPBE": 0.04}, {"member": "Al", "note": "In r²SCAN+rVV10 the opening holds the atom 1.7 eV more tightly than the perfect sheet does, so getting away costs more than passing.", "r²SCAN+rVV10": 0.69, "HSE06+rVV10": 0.98, "rev-vdW-DF2": 0.86, "RPBE": 1.0}, {"member": "K", "r²SCAN+rVV10": 3.09, "HSE06+rVV10": 3.17, "rev-vdW-DF2": 3.19, "RPBE": 3.73}, {"member": "Ca", "note": "In r²SCAN+rVV10 the opening holds the atom 3.2 eV more tightly than the perfect sheet does, so getting away costs more than passing.", "r²SCAN+rVV10": 0.73, "HSE06+rVV10": 0.82, "rev-vdW-DF2": 0.82, "RPBE": 1.06}, {"member": "Sc", "note": "A trap lies on the path, out of which the atom has to climb about 1.0 eV in r²SCAN+rVV10, more than the barrier from above. In r²SCAN+rVV10 the opening holds the atom 4.1 eV more tightly than the perfect sheet does, so getting away costs more than passing.", "r²SCAN+rVV10": 0.1, "HSE06+rVV10": 0.2, "rev-vdW-DF2": 0.09, "RPBE": 0.18}, {"member": "Ti", "note": "From above the atom relaxes as far as it does from below, so no barrier was found on the way in. What holds it back is the depth of its minimum. Another drop stopped further out, at a height of 1.9 Å and 2.4 eV higher in r²SCAN+rVV10, and the hop in from there wasn't climbed. In r²SCAN+rVV10 the opening holds the atom 4.0 eV more tightly than the perfect sheet does, so getting away costs more than passing.", "r²SCAN+rVV10": 0.0}, {"member": "V", "note": "From above the atom relaxes as far as it does from below, so no barrier was found on the way in. What holds it back is the depth of its minimum. In r²SCAN+rVV10 the opening holds the atom 3.6 eV more tightly than the perfect sheet does, so getting away costs more than passing.", "r²SCAN+rVV10": 0.0}, {"member": "Cr", "note": "From above the atom relaxes as far as it does from below, so no barrier was found on the way in. What holds it back is the depth of its minimum. In r²SCAN+rVV10 the opening holds the atom 3.0 eV more tightly than the perfect sheet does, so getting away costs more than passing.", "r²SCAN+rVV10": 0.0}, {"member": "Mn", "note": "From above the atom relaxes as far as it does from below, so no barrier was found on the way in. What holds it back is the depth of its minimum. Another drop stopped further out, at a height of 1.9 Å and 1.8 eV higher in r²SCAN+rVV10, and the hop in from there wasn't climbed. In r²SCAN+rVV10 the opening holds the atom 3.2 eV more tightly than the perfect sheet does, so getting away costs more than passing.", "r²SCAN+rVV10": 0.0}, {"member": "Fe", "note": "From above the atom relaxes as far as it does from below, so no barrier was found on the way in. What holds it back is the depth of its minimum. Another drop stopped further out, at a height of 1.6 Å and 2.0 eV higher in r²SCAN+rVV10, and the hop in from there wasn't climbed. In r²SCAN+rVV10 the opening holds the atom 3.4 eV more tightly than the perfect sheet does, so getting away costs more than passing.", "r²SCAN+rVV10": 0.0}, {"member": "Co", "note": "From above the atom relaxes as far as it does from below, so no barrier was found on the way in. What holds it back is the depth of its minimum. Another drop stopped further out, at a height of 0.6 Å and 0.3 eV higher in r²SCAN+rVV10, and the hop in from there wasn't climbed. In r²SCAN+rVV10 the opening holds the atom 3.1 eV more tightly than the perfect sheet does, so getting away costs more than passing.", "r²SCAN+rVV10": 0.0}, {"member": "Ni", "note": "From above the atom relaxes as far as it does from below, so no barrier was found on the way in. What holds it back is the depth of its minimum. Another drop stopped further out, at a height of 1.5 Å and 2.0 eV higher in r²SCAN+rVV10, and the hop in from there wasn't climbed. In r²SCAN+rVV10 the opening holds the atom 3.3 eV more tightly than the perfect sheet does, so getting away costs more than passing.", "r²SCAN+rVV10": 0.0}, {"member": "Cu", "note": "From above the atom relaxes as far as it does from below, so no barrier was found on the way in. What holds it back is the depth of its minimum. In r²SCAN+rVV10 the opening holds the atom 2.1 eV more tightly than the perfect sheet does, so getting away costs more than passing.", "r²SCAN+rVV10": 0.0}, {"member": "Zn", "note": "Another proposed path gave no reliable top, and could be lower.", "r²SCAN+rVV10": 0.74, "HSE06+rVV10": 0.84, "rev-vdW-DF2": 1.34, "RPBE": 1.71}, {"member": "Ga", "r²SCAN+rVV10": 1.77, "HSE06+rVV10": 1.89, "rev-vdW-DF2": 2.34, "RPBE": 2.78}, {"member": "Sr", "note": "In r²SCAN+rVV10 the opening holds the atom 3.1 eV more tightly than the perfect sheet does, so getting away costs more than passing.", "r²SCAN+rVV10": 2.01, "HSE06+rVV10": 2.14, "rev-vdW-DF2": 2.12, "RPBE": 2.53}, {"member": "Y", "note": "A trap lies on the path, out of which the atom has to climb about 0.9 eV in r²SCAN+rVV10, more than the barrier from above. In r²SCAN+rVV10 the opening holds the atom 4.2 eV more tightly than the perfect sheet does, so getting away costs more than passing.", "r²SCAN+rVV10": 0.12, "HSE06+rVV10": 0.2, "rev-vdW-DF2": 0.12, "RPBE": 0.22}, {"member": "Zr", "note": "In r²SCAN+rVV10 the opening holds the atom 5.1 eV more tightly than the perfect sheet does, so getting away costs more than passing.", "r²SCAN+rVV10": 0.19, "HSE06+rVV10": 0.3, "rev-vdW-DF2": 0.25, "RPBE": 0.32}, {"member": "Nb", "note": "From above the atom relaxes as far as it does from below, so no barrier was found on the way in. What holds it back is the depth of its minimum. Another drop stopped further out, at a height of 1.9 Å and 3.1 eV higher in r²SCAN+rVV10, and the hop in from there wasn't climbed. In r²SCAN+rVV10 the opening holds the atom 5.1 eV more tightly than the perfect sheet does, so getting away costs more than passing.", "r²SCAN+rVV10": 0.0}, {"member": "Mo", "note": "From above the atom relaxes as far as it does from below, so no barrier was found on the way in. What holds it back is the depth of its minimum. In r²SCAN+rVV10 the opening holds the atom 4.6 eV more tightly than the perfect sheet does, so getting away costs more than passing.", "r²SCAN+rVV10": 0.0}, {"member": "Ru", "note": "From above the atom relaxes as far as it does from below, so no barrier was found on the way in. What holds it back is the depth of its minimum. Another drop stopped further out, at a height of 1.0 Å and 0.6 eV higher in r²SCAN+rVV10, and the hop in from there wasn't climbed. In r²SCAN+rVV10 the opening holds the atom 4.3 eV more tightly than the perfect sheet does, so getting away costs more than passing.", "r²SCAN+rVV10": 0.0}, {"member": "Rh", "note": "From above the atom relaxes as far as it does from below, so no barrier was found on the way in. What holds it back is the depth of its minimum. Another drop stopped further out, at a height of 1.8 Å and 2.7 eV higher in r²SCAN+rVV10, and the hop in from there wasn't climbed. In r²SCAN+rVV10 the opening holds the atom 3.9 eV more tightly than the perfect sheet does, so getting away costs more than passing.", "r²SCAN+rVV10": 0.0}, {"member": "Pd", "note": "From above the atom relaxes as far as it does from below, so no barrier was found on the way in. What holds it back is the depth of its minimum. Another drop stopped further out, at a height of 1.8 Å and 1.7 eV higher in r²SCAN+rVV10, and the hop in from there wasn't climbed. In r²SCAN+rVV10 the opening holds the atom 2.5 eV more tightly than the perfect sheet does, so getting away costs more than passing.", "r²SCAN+rVV10": 0.0}, {"member": "Ag", "note": "In r²SCAN+rVV10 the opening holds the atom 1.0 eV more tightly than the perfect sheet does, so getting away costs more than passing.", "r²SCAN+rVV10": 0.06, "HSE06+rVV10": 0.14, "rev-vdW-DF2": 0.04, "RPBE": 0.14}, {"member": "Cd", "note": "The program couldn't confirm that the top is a first-order saddle.", "r²SCAN+rVV10": 1.22, "HSE06+rVV10": 1.33, "rev-vdW-DF2": 1.96, "RPBE": 2.46}, {"member": "Sn", "note": "In r²SCAN+rVV10 the opening holds the atom 1.9 eV more tightly than the perfect sheet does, so getting away costs more than passing. Another proposed path gave no reliable top, and could be lower.", "r²SCAN+rVV10": 1.64, "HSE06+rVV10": 1.46, "rev-vdW-DF2": 1.87, "RPBE": 2.11}, {"member": "Sb", "note": "In r²SCAN+rVV10 the opening holds the atom 2.2 eV more tightly than the perfect sheet does, so getting away costs more than passing.", "r²SCAN+rVV10": 1.89, "HSE06+rVV10": 1.7, "rev-vdW-DF2": 2.05, "RPBE": 2.36}, {"member": "Cs", "r²SCAN+rVV10": 6.59, "HSE06+rVV10": 6.75, "rev-vdW-DF2": 6.96, "RPBE": 7.56}, {"member": "Hf", "note": "In r²SCAN+rVV10 the opening holds the atom 5.6 eV more tightly than the perfect sheet does, so getting away costs more than passing.", "r²SCAN+rVV10": 0.14, "HSE06+rVV10": 0.26, "rev-vdW-DF2": 0.18, "RPBE": 0.22}, {"member": "W", "note": "From above the atom relaxes as far as it does from below, so no barrier was found on the way in. What holds it back is the depth of its minimum. Another drop stopped further out, at a height of 1.8 Å and 4.2 eV higher in r²SCAN+rVV10, and the hop in from there wasn't climbed. In r²SCAN+rVV10 the opening holds the atom 6.0 eV more tightly than the perfect sheet does, so getting away costs more than passing.", "r²SCAN+rVV10": 0.0}, {"member": "Re", "note": "From above the atom relaxes as far as it does from below, so no barrier was found on the way in. What holds it back is the depth of its minimum. In r²SCAN+rVV10 the opening holds the atom 6.3 eV more tightly than the perfect sheet does, so getting away costs more than passing.", "r²SCAN+rVV10": 0.0}, {"member": "Ir", "note": "From above the atom relaxes as far as it does from below, so no barrier was found on the way in. What holds it back is the depth of its minimum. In r²SCAN+rVV10 the opening holds the atom 5.6 eV more tightly than the perfect sheet does, so getting away costs more than passing.", "r²SCAN+rVV10": 0.0}, {"member": "Pt", "note": "From above the atom relaxes as far as it does from below, so no barrier was found on the way in. What holds it back is the depth of its minimum. In r²SCAN+rVV10 the opening holds the atom 3.9 eV more tightly than the perfect sheet does, so getting away costs more than passing.", "r²SCAN+rVV10": 0.0}, {"member": "Au", "note": "From above the atom relaxes as far as it does from below, so no barrier was found on the way in. What holds it back is the depth of its minimum. Another drop stopped further out, at a height of 2.2 Å and 1.2 eV higher in r²SCAN+rVV10, and the hop in from there wasn't climbed. In r²SCAN+rVV10 the opening holds the atom 1.5 eV more tightly than the perfect sheet does, so getting away costs more than passing.", "r²SCAN+rVV10": 0.0}, {"member": "Pb", "r²SCAN+rVV10": 2.06, "HSE06+rVV10": 2.31, "rev-vdW-DF2": 2.56, "RPBE": 2.99}, {"member": "Bi", "note": "In r²SCAN+rVV10 the cell's moment is 0 μB at the upper landing and 3 at the top, so the barrier assumes that the spin changes freely on the way.", "r²SCAN+rVV10": 2.13, "HSE06+rVV10": 2.21, "rev-vdW-DF2": 2.72, "RPBE": 2.94}], "agreement": {"margin": 0.1, "all methods": {"on_each_member's_sign": {"agree": 16, "disagree": 0, "too_close_to_tell": 4}, "on_each_pair's_order": {"agree": 157, "disagree": 4, "too_close_to_tell": 29}}, "HSE06+rVV10 against r²SCAN+rVV10": {"on_each_member's_sign": {"agree": 16, "disagree": 0, "too_close_to_tell": 4}, "on_each_pair's_order": {"agree": 163, "disagree": 1, "too_close_to_tell": 26}, "mean_difference": 0.081, "mean_absolute_difference_as_percent_of_the_mean_size": 9.1, "mean_absolute_difference_in_changes_between_members_as_percent_of_their_mean_size": 7.5}, "rev-vdW-DF2 against r²SCAN+rVV10": {"on_each_member's_sign": {"agree": 16, "disagree": 0, "too_close_to_tell": 4}, "on_each_pair's_order": {"agree": 159, "disagree": 2, "too_close_to_tell": 29}, "mean_difference": 0.223, "mean_absolute_difference_as_percent_of_the_mean_size": 17.4, "mean_absolute_difference_in_changes_between_members_as_percent_of_their_mean_size": 17.7}, "RPBE against r²SCAN+rVV10": {"on_each_member's_sign": {"agree": 16, "disagree": 0, "too_close_to_tell": 4}, "on_each_pair's_order": {"agree": 160, "disagree": 3, "too_close_to_tell": 27}, "mean_difference": 0.476, "mean_absolute_difference_as_percent_of_the_mean_size": 36.7, "mean_absolute_difference_in_changes_between_members_as_percent_of_their_mean_size": 29.7}}}, {"quantity": "the atom's binding energy in the deepest minimum that was found at the opening with the sheet's atoms in their places, from the free atom (positive where it binds), in eV", "methods_and_checks": ["Plane-wave PAW DFT in our DFT code, on a neutral, free-standing sheet. r²SCAN+rVV10 (in TaS₂ and NbS₂, rev-vdW-DF2) relaxed the minima and paths, which the learned potential PET-MAD-S 1.6 proposed, and the other functionals are single points at its structures. The barriers are unchecked, as we found no measured one for a metal's passage through a known opening. Against related measurements, mostly on supported sheets or bulk crystals, r²SCAN+rVV10 missed two of our marks. Taking a top under the free atom's energy plus 0.3 eV as passable, it gave 4 of 5 reported outcomes (3 of them inferred with DFT's help), but not the only one that was blocked, Au at bilayer silica. For K on graphene it gave a binding 46% (0.46 eV) stronger, and a height just over 7% lower, than those on graphite, against marks of 25% and 7%. It met our marks on 6 bond lengths in graphene's holes (1.2% off on average; 4 are EXAFS fits of N-doped carbon powders) and on adatoms' sites and magnetism (5 of 6 right, but not Co's site). The search can miss a lower path or minimum. A second one, with other random starts and twice the effort, moved 5 of 58 random cases' barriers by over 0.1 eV: one down by 0.4 eV (53%), and four up by 8 to 14%. Another learned potential led DFT to a barrier over 0.1 eV lower in 2 of 27 (by 4 to 5%), and to such a deeper minimum in 1 of 28 (by 7% of its binding). Cells about twice as large moved 10 barriers by 0.05 eV on average (1.5% of their mean, but 45% of the smallest), and their binding energies by up to 7%, though the cases that depend most on the k-mesh weren't among them. In 4 cases VASP, on the same structures, differed by up to 0.02 eV in the barrier (at most 8%) and up to 0.13 eV in the binding energy (29% of that one)."], "members": [{"member": "Li", "r²SCAN+rVV10": 2.9, "HSE06+rVV10": 2.89, "rev-vdW-DF2": 2.74, "RPBE": 2.46}, {"member": "Na", "r²SCAN+rVV10": 2.65, "HSE06+rVV10": 2.61, "rev-vdW-DF2": 2.35, "RPBE": 2.06}, {"member": "Mg", "r²SCAN+rVV10": 1.57, "HSE06+rVV10": 1.4, "rev-vdW-DF2": 0.86, "RPBE": 0.42}, {"member": "Al", "r²SCAN+rVV10": 2.77, "HSE06+rVV10": 2.77, "rev-vdW-DF2": 1.77, "RPBE": 1.0}, {"member": "K", "r²SCAN+rVV10": 3.09, "HSE06+rVV10": 3.07, "rev-vdW-DF2": 2.8, "RPBE": 2.4}, {"member": "Ca", "r²SCAN+rVV10": 4.36, "HSE06+rVV10": 4.14, "rev-vdW-DF2": 3.71, "RPBE": 3.09}, {"member": "Sc", "r²SCAN+rVV10": 5.7, "HSE06+rVV10": 5.34, "rev-vdW-DF2": 5.1, "RPBE": 4.12}, {"member": "Ti", "r²SCAN+rVV10": 5.5, "HSE06+rVV10": 5.27, "rev-vdW-DF2": 5.45, "RPBE": 4.48}, {"member": "V", "r²SCAN+rVV10": 4.65, "HSE06+rVV10": 4.18, "rev-vdW-DF2": 4.51, "RPBE": 3.54}, {"member": "Cr", "r²SCAN+rVV10": 3.41, "HSE06+rVV10": 3.08, "rev-vdW-DF2": 3.1, "RPBE": 2.15}, {"member": "Mn", "r²SCAN+rVV10": 3.57, "HSE06+rVV10": 3.04, "rev-vdW-DF2": 3.23, "RPBE": 2.43}, {"member": "Fe", "r²SCAN+rVV10": 4.03, "HSE06+rVV10": 3.33, "rev-vdW-DF2": 3.75, "RPBE": 2.83}, {"member": "Co", "r²SCAN+rVV10": 3.94, "HSE06+rVV10": 3.19, "rev-vdW-DF2": 3.88, "RPBE": 2.83}, {"member": "Ni", "r²SCAN+rVV10": 4.48, "HSE06+rVV10": 3.74, "rev-vdW-DF2": 4.27, "RPBE": 3.28}, {"member": "Cu", "r²SCAN+rVV10": 2.75, "HSE06+rVV10": 2.2, "rev-vdW-DF2": 1.98, "RPBE": 1.19}, {"member": "Zn", "note": "Another proposed path gave no reliable top, and could be lower.", "r²SCAN+rVV10": 0.16, "HSE06+rVV10": 0.16, "rev-vdW-DF2": 0.13, "RPBE": -0.12}, {"member": "Ga", "r²SCAN+rVV10": 2.54, "HSE06+rVV10": 2.69, "rev-vdW-DF2": 2.48, "RPBE": 1.99}, {"member": "Sr", "r²SCAN+rVV10": 4.39, "HSE06+rVV10": 4.27, "rev-vdW-DF2": 3.69, "RPBE": 3.07}, {"member": "Y", "r²SCAN+rVV10": 5.93, "HSE06+rVV10": 5.9, "rev-vdW-DF2": 5.18, "RPBE": 4.16}, {"member": "Zr", "r²SCAN+rVV10": 6.97, "HSE06+rVV10": 7.35, "rev-vdW-DF2": 6.78, "RPBE": 5.74}, {"member": "Nb", "r²SCAN+rVV10": 6.37, "HSE06+rVV10": 6.44, "rev-vdW-DF2": 6.23, "RPBE": 4.93}, {"member": "Mo", "r²SCAN+rVV10": 4.92, "HSE06+rVV10": 5.03, "rev-vdW-DF2": 5.0, "RPBE": 3.64}, {"member": "Ru", "r²SCAN+rVV10": 5.7, "HSE06+rVV10": 5.36, "rev-vdW-DF2": 5.64, "RPBE": 4.34}, {"member": "Rh", "r²SCAN+rVV10": 5.31, "HSE06+rVV10": 4.86, "rev-vdW-DF2": 5.39, "RPBE": 4.06}, {"member": "Pd", "r²SCAN+rVV10": 4.03, "HSE06+rVV10": 3.48, "rev-vdW-DF2": 3.3, "RPBE": 2.09}, {"member": "Ag", "r²SCAN+rVV10": 1.25, "HSE06+rVV10": 0.94, "rev-vdW-DF2": 0.55, "RPBE": -0.55}, {"member": "Cd", "note": "The program couldn't confirm that the top is a first-order saddle.", "r²SCAN+rVV10": 0.2, "HSE06+rVV10": 0.19, "rev-vdW-DF2": 0.15, "RPBE": -0.14}, {"member": "In", "r²SCAN+rVV10": 2.41, "HSE06+rVV10": 2.54, "rev-vdW-DF2": 2.34, "RPBE": 1.81}, {"member": "Sn", "note": "Another proposed path gave no reliable top, and could be lower.", "r²SCAN+rVV10": 2.37, "HSE06+rVV10": 2.44, "rev-vdW-DF2": 2.12, "RPBE": 1.24}, {"member": "Sb", "r²SCAN+rVV10": 2.34, "HSE06+rVV10": 2.55, "rev-vdW-DF2": 2.3, "RPBE": 1.26}, {"member": "Cs", "r²SCAN+rVV10": 3.29, "HSE06+rVV10": 3.3, "rev-vdW-DF2": 2.99, "RPBE": 2.51}, {"member": "Hf", "r²SCAN+rVV10": 7.25, "HSE06+rVV10": 7.38, "rev-vdW-DF2": 6.56, "RPBE": 5.64}, {"member": "W", "r²SCAN+rVV10": 6.61, "HSE06+rVV10": 6.69, "rev-vdW-DF2": 6.54, "RPBE": 5.16}, {"member": "Re", "r²SCAN+rVV10": 6.49, "HSE06+rVV10": 6.37, "rev-vdW-DF2": 5.96, "RPBE": 4.76}, {"member": "Ir", "r²SCAN+rVV10": 6.83, "HSE06+rVV10": 6.68, "rev-vdW-DF2": 6.75, "RPBE": 5.37}, {"member": "Pt", "r²SCAN+rVV10": 5.66, "HSE06+rVV10": 5.34, "rev-vdW-DF2": 5.23, "RPBE": 3.95}, {"member": "Au", "r²SCAN+rVV10": 2.03, "HSE06+rVV10": 1.76, "rev-vdW-DF2": 1.26, "RPBE": 0.01}, {"member": "Pb", "r²SCAN+rVV10": 1.98, "HSE06+rVV10": 2.29, "rev-vdW-DF2": 2.06, "RPBE": 1.4}, {"member": "Bi", "r²SCAN+rVV10": 1.66, "HSE06+rVV10": 1.91, "rev-vdW-DF2": 1.74, "RPBE": 0.7}], "agreement": {"margin": 0.1, "all methods": {"on_each_member's_sign": {"agree": 35, "disagree": 3, "too_close_to_tell": 1}, "on_each_pair's_order": {"agree": 658, "disagree": 48, "too_close_to_tell": 35}}, "HSE06+rVV10 against r²SCAN+rVV10": {"on_each_member's_sign": {"agree": 39, "disagree": 0}, "on_each_pair's_order": {"agree": 698, "disagree": 10, "too_close_to_tell": 33}, "mean_difference": -0.151, "mean_absolute_difference_as_percent_of_the_mean_size": 6.4, "mean_absolute_difference_in_changes_between_members_as_percent_of_their_mean_size": 15.2}, "rev-vdW-DF2 against r²SCAN+rVV10": {"on_each_member's_sign": {"agree": 39, "disagree": 0}, "on_each_pair's_order": {"agree": 686, "disagree": 24, "too_close_to_tell": 31}, "mean_difference": -0.313, "mean_absolute_difference_as_percent_of_the_mean_size": 8.4, "mean_absolute_difference_in_changes_between_members_as_percent_of_their_mean_size": 15.6}, "RPBE against r²SCAN+rVV10": {"on_each_member's_sign": {"agree": 35, "disagree": 3, "too_close_to_tell": 1}, "on_each_pair's_order": {"agree": 679, "disagree": 29, "too_close_to_tell": 33}, "mean_difference": -1.2, "mean_absolute_difference_as_percent_of_the_mean_size": 30.8, "mean_absolute_difference_in_changes_between_members_as_percent_of_their_mean_size": 23.4}}}]}